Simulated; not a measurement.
{"formula": "TaON", "space_group": "P2_1/c", "property": "point defect", "of": {"defect": "C on O's site"}, "method": {"name": "HSE06 supercell at one k-point, with the atoms relaxed from where r²SCAN left them after a search in PBEsol, and corrected for its size, with r²SCAN's changes of energy in a larger supercell of 192 atoms", "program": "VASP 6.6.1, with our DFT code for the band gap and the permittivities, and pydefect 0.10.1 for the correction", "known_error": "Only two deep acceptors' levels were checked, which were 0.06 and 0.13 eV deeper than measured; those tests had no larger supercell and no relaxation in the hybrid."}, "notes": ["Charges from +4 to −2 were calculated, in a supercell of 96 atoms whose images lie 10.4 Å apart. There, at one mean-value k-point, away from Γ, VASP relaxed 53 defect structures with PBEsol, and then, with r²SCAN, the best at each charge that the defect held. A relaxation stops, often at its first step in the second functional, once it is predicted to gain under 4 meV more in the first or 8 meV in the second, and that gain is counted. One that runs out of steps may have up to 50 meV left. The size correction (after Kumagai and Oba) uses a static permittivity of 19 to 33 by axis.", "In such a compound of Ta, HSE06's gap may be too wide as well as too narrow, and the levels' depths err with it.", "The remaining notes are on the crystal's structure and ground state.", "The gap in r²SCAN is typically 20 to 30% too narrow, by our tests."], "caution": "Some of these results are doubtful; see the notes after them.", "structure": {"cell": {"a": 4.972, "b": 5.035, "c": 5.186, "beta": 99.64}, "sites": [["Ta", "4e", 0.207, 0.0453, 0.2839], ["O", "4e", 0.4378, 0.1742, 0.653], ["N", "4e", 0.0557, 0.744, 0.5211]], "relaxed_in": "r²SCAN", "starting_structure": "a measured one from the Crystallography Open Database"}, "values": {"host_band_gap_eV": 3.15, "stable_charges": [4, 2, -2], "further_charges_may_be_stable": true, "transition_levels": [{"charges": "+4/+2", "above_valence_band_eV": 1.29, "below_conduction_band_eV": 1.86}, {"charges": "+2/-2", "above_valence_band_eV": 2.17, "below_conduction_band_eV": 0.98}]}, "ground_state": {"method": "r²SCAN", "program": "our DFT code", "energy_above_hull_meV_per_atom": 0, "magnetic_order": "none"}, "notes_on_the_results": {"notes": ["VASP then relaxed the perfect cell and seven of the defect's structures in HSE06, on the same lattice. The perfect cell's atoms moved by up to 0.01 Å, which gained 0.03 eV, and the defect's structures were given the same moves beforehand. The valence-band top is the perfect cell's highest level, moved by r²SCAN's step from its k-point to the true top. The gap of 3.15 eV is HSE06's by our DFT code on r²SCAN's structure, plus the 0.03 eV by which relaxing widened it at the cell's k-point. These values leave out spin–orbit coupling, which hardly changes the ground state's gap.", "With r²SCAN, VASP also relaxed the states that are stable or nearly so in a larger supercell, of 192 atoms whose images lie 13.1 Å apart, and corrected them likewise. That changed their energies by +0.18 eV at +4, +0.18 eV at +3, +0.04 eV at +2, +0.06 eV at +1, +0.07 eV at 0, 0.00 eV at −1 and +0.04 eV at −2. HSE06 wasn't run in that cell, and its energies at those charges are given the same changes.", "As the Fermi level rises through the gap, the defect's charge goes from +4 to +2, then −2. (+4/+2) lies 1.29 eV above the valence-band top and 1.86 eV below the conduction-band bottom. It takes more than one electron at once (negative U), and there the charge +3 lies 0.43 eV higher. (+2/−2) lies 2.17 eV above the valence-band top and 0.98 eV below the conduction-band bottom. It takes more than one electron at once (negative U), and there the charge +1 lies 0.39 eV higher, 0 lies 0.07 eV higher and −1 lies 0.11 eV higher.", "Counting from the valence-band top, the study from r²SCAN's energies, in HSE06's gap of 3.12 eV on r²SCAN's structure, has (+4/+2) at 1.20 eV; (+2/−2) at 2.05 eV.", "At a charge of −2, it has 3 Ta at 1.95 to 2.09 Å, where O had 3 Ta at 2.01 to 2.16 Å. At a charge of +2, it has 2 N at 1.49 to 1.54 Å and 1 Ta at 2.08 Å, where O had 3 Ta at 2.01 to 2.16 Å (of which 2 Ta are now 2.24 to 3.02 Å away), and lies 1.3 Å off the site. At a charge of +4, it has 1 O at 1.41 Å, 2 N at 1.47 Å and 1 Ta at 2.10 Å, where O had 3 Ta at 2.01 to 2.16 Å (of which 2 Ta are now 2.88 to 3.53 Å away), and lies 1.6 Å off the site, and one O atom has moved 0.7 Å towards the defect's site.", "At a charge of 0 it can rearrange, but the best such structure that was found misses being stable by 0.07 eV where it comes nearest: it has 1 N at 1.49 Å and 3 Ta at 2.19 to 2.22 Å, where O had 3 Ta at 2.01 to 2.16 Å, and lies 0.8 Å off the site, and one N atom has moved 0.8 Å towards the defect's site.", "The defect's own relaxation in HSE06 gained 0.02 eV at +4, 0.01 eV at +3, 0.01 eV at +2, 0.01 eV at +1, 0.01 eV at 0, 0.01 eV at −1 and 0.01 eV at −2.", "The following capture's numbers are only for information, and aren't settled, since one of its two states isn't counted as stable. At a charge of +3 the defect can capture a hole from the valence-band top, which frees 1.72 eV. The atoms then rearrange, by 12.4 amu^½ Å in mass-weighted distance, and give 1.39 eV to phonons, so the emission peaks at 0.33 eV. Of that relaxation, 0.19 eV is the correction for the cell's size, mostly for the ions' polarisation beyond it. The motion and its forces are only those within the cell. An atom moves by 1.5 Å or more, so that distance is too long if a like site lies nearer. By the forces that set off that motion, the phonons' mean energy is 51 meV, and so the Huang–Rhys factor is 27. That makes the band 0.63 eV wide at half its height in the cold, and 0.72 eV at 300 K. The two states' parabolas cross 0.02 eV up, which is the classical barrier to capture without light. Any error in HSE06's gap passes into these energies. This capture is at the level (+4/+3), 1.72 eV above the valence-band top and 1.44 eV below the conduction-band bottom. That isn't among the levels above, since the state at a charge of +3 misses being stable by 0.43 eV where it comes nearest. In that state, with one unpaired electron and 53% of the atoms' spin on one C, one Ta and one N, it has 2 N at 1.42 to 1.49 Å and 1 Ta at 2.12 Å, where O had 3 Ta at 2.01 to 2.16 Å (of which 2 Ta are now 2.31 to 2.99 Å away), and lies 1.2 Å off the site.", "No charge more positive than +4 was calculated, though it may reach one, so a level may be missing. Only the nearest neighbours are listed, so longer bonds may be left out.", "The remaining notes are on the crystal's structure and ground state.", "Only estimates put some other structures of this formula higher, so one may still be lower. They rest partly on a stored DFT result in ABINIT's r²SCAN, shifted by a fit to the scale of our DFT code's r²SCAN, and partly on a structure that a learned potential relaxed, and DFT didn't."]}, "run_times": {"this_property": ["Our DFT code, r²SCAN single point (12 atoms, 80 k-points): 8 s on 4 vCPUs (AMD EPYC).", "Our DFT code, HSE06 single point with band energies (12 atoms, 80 k-points, bands at 5 k-points): 49 s on 16 vCPUs (AMD EPYC).", "Our DFT code, r²SCAN single point with band energies (12 atoms, 160 k-points, bands at 4 k-points): 14 s on 4 vCPUs (AMD EPYC).", "Our DFT code, r²SCAN DFPT Γ-point phonons, permittivity and Born charges with their ground state (12 atoms, 120 k-points, further k-points of its own for the field's response): 18 s on 16 vCPUs (AMD EPYC).", "pydefect, finite-size charge corrections, 59 runs: 2 to 3 s each on 4 vCPUs, summing to 2.7 min.", "Its runs, timed or not, include those on the perfect crystal, and the semilocal search for the defect's structures."]}}